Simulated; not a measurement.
{"formula": "Rb2F3", "space_group": "Cmc2_1", "property": "band gap", "method": {"name": "HSE06, without phonons or spin–orbit coupling", "program": "dft", "known_error": "We have no test on such magnets, and in our tests on 44 magnetic insulators of 3d metals HSE06 missed the measured gap by 0.7 eV on average."}, "notes": ["HSE06's band edges were sought on its k-mesh, at points where the ground state's bands lie at or near their edges, and where its own levels pointed to a narrower gap. So a place that symmetry doesn't fix is usually taken from those bands, and is only rough.", "Coordinates of k are in the reciprocal axes of the conventional cell.", "The remaining notes are on the crystal's structure and ground state.", "r²SCAN can choose the wrong magnetic order, or give one to a crystal that really has none."], "caution": "The crystal's structure or ground state is in some doubt; see the notes after the results.", "values": {"band_gap_eV": 2.44, "gap_type": "direct", "valence_top_at": "near k = (0, 0.45, 0)", "conduction_bottom_at": "near k = (0, 0.45, 0)", "least_direct_gap_eV": 2.44, "sizes_of_the_largest_moments_within_atomic_spheres_μB": {"F": 0.53}}, "structure": {"cell": {"a": 7.148, "b": 7.796, "c": 7.125}, "sites": [["Rb", "8b", 0.2449, 0.1339, 0], ["F", "4a", 0, 0.0972, 0.3265], ["F", "4a", 0, 0.3404, 0.7913], ["F", "4a", 0, 0.4128, 0.2052]], "relaxed_in": "r²SCAN", "starting_structure": "a calculated one from the Alexandria database"}, "ground_state": {"method": "r²SCAN", "program": "dft", "energy_above_hull_meV_per_atom": 50, "band_gap_eV": 1.08, "magnetic_order": "ferromagnetic", "kind_of_order_is_decided_in_this_method": false}, "notes_on_the_results": {"notes": ["Both edges belong to the minority spin.", "The remaining notes are on the crystal's structure and ground state.", "The magnetic order is undecided, since the lowest states are too close to rank with confidence.", "The gap depends on the order: in r²SCAN and on the same k-points, another state, with opposed spins and no net moment, has a gap that is 0.06 eV wider."]}, "run_times": {"this_property": ["HSE06 single point with band energies (10 atoms, 32 k-points, bands at 2 k-points, spin-polarised): 24 s on 16 vCPUs (Intel Xeon)."]}}